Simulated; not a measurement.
{"conductor": "CuAl2 (θ phase)", "space_group": "I4/mcm (140)", "shape": "a free-standing (110) film with both faces ending in Al that, as cut, lies 0.77 Å above the next layer, of Cu", "atoms_in_the_bare_cut's_repeat": "Al10Cu6", "nominal_thickness_nm_at_r²SCAN's_lattice": 1.13, "series": ["The (110) films of CuAl2 (θ phase) with both faces ending in Al that, as cut, lies 0.77 Å above the next layer, of Cu", "Conductors' bare films of about 1.15 nm in thickness"], "about": "The ballistic conductance counts the channels that are open along the current, with the atoms at rest. It's the most that this perfect periodic structure could pass, with ideal contacts, and isn't a resistivity: a real line conducts far less once it's longer than a mean free path, and roughness can scatter its surface's states most.", "method": "Plane-wave PAW DFT in VASP, in r²SCAN, PBEsol and RPBE, at 450 eV, with the datasets Al and Cu, about 15 Å of vacuum and no dipole correction. The structure is r²SCAN's, and in PBEsol and RPBE it's scaled evenly to that method's own bulk volume, without being relaxed again. The self-consistent run, which gives the work function, has a Gaussian smearing of 0.06 eV, and k-points that span 60 Å or more. In its fixed potential we took the bands and their slopes at 1032 k-points in r²SCAN, on a mesh that is 3 times as fine near the Fermi level. Our own script then continued each level linearly across its cell of that mesh, found the chemical potential at 300 K, and averaged the number of open channels over the electrons' energies. The bulk's values are calculated likewise, along the same direction. The nominal thickness is that of a layer that holds the conductor's atoms at the bulk's mean volume for an atom. The excess energy is at 0 K, over as much of the bulk crystal as its atoms make, with the rest as Cu metal. That is a lower bound, as the conductor may form a richer compound before it can stand beside that element. 1 fΩ m² is 10⁻¹⁵ Ω m², and one quantum is 77.5 µS.", "structure_found_by": "It's a flat cut through the crystal. It keeps r²SCAN's bulk lattice along its plane, in the shortest repeat. PBEsol relaxed all its atoms, both as cut and from a shaken start with no symmetry. The shaken one ended no lower, to within 6 meV, so r²SCAN then relaxed the other. Longer repeats and other packings weren't searched, so it needn't be the lowest form, and a real film might reconstruct or break up. r²SCAN's relaxation has 0.1 eV of smearing, and k-points that span 40 Å or more. With those it also tried a start with parallel moments and one with mixed signs. No moment of 0.1 μB stayed that lowers the cell by 3 meV, so the final runs start with no spin.", "tests": "Our sums gave free electrons' exact conductance within 1% in one, two and three dimensions, but they can miscount at a node or a small gap, usually upwards, unless the mesh there is very fine. Several metals' bulk conductances are within about 1% of those that a second code, our DFT code, gave by another method, and CoSi's and CuAl2's within 3%. A finer mesh moved most tested bulks' by at most about 1%. In seven films, of Cu, Ru, Mo, NiAl, MoP, CoSi and NbAs, a cutoff of 600 eV, 5 Å more vacuum, denser k-points or a finer mesh for the bands moved r²SCAN's conductance by at most 1.1%, its excess energy by 0.4% and its work function by 0.03 eV (0.7%). ", "lab_check": "The conductance hasn't been checked against measurements. The work functions missed our check, on 24 clean faces of ten elements, in films of 1.5 nm or more, against Derry, Kern and Worth's recommended values (as arXiv:1902.07811 quotes them). On average r²SCAN's were 0.28 eV (5.9%) off, PBEsol's 0.20 eV (4.2%) and RPBE's 0.41 eV (8.7%), mostly too low, where our mark was 5%. Their changes between faces were 38 to 43% off, against a mark of 35%, though about 89% had the right sign.", "results": {"r²SCAN": {"ballistic_conductance_along": {"[001]": {"in_quanta_of_2e2_over_h_per_nm_of_width": 13.5, "per_area_of_the_cross_section_per_fOhm_m2": 0.922, "the_bulk's_per_fOhm_m2": 1.11, "over_the_bulk's": 0.827, "quanta_with_the_chemical_potential_shifted_by_eV": {"-0.2": 14.5, "-0.1": 13.6, "+0.1": 14.4, "+0.2": 15.4}, "conductivity_over_the_bulk's_if_all_states_had_one_lifetime": 0.74}, "[1-1-1]": {"in_quanta_of_2e2_over_h_per_nm_of_width": 12.6, "per_area_of_the_cross_section_per_fOhm_m2": 0.862, "the_bulk's_per_fOhm_m2": 0.955, "over_the_bulk's": 0.903, "quanta_with_the_chemical_potential_shifted_by_eV": {"-0.2": 13.3, "-0.1": 12.4, "+0.1": 13.5, "+0.2": 13.8}, "conductivity_over_the_bulk's_if_all_states_had_one_lifetime": 0.793}}, "density_of_states_at_the_chemical_potential_per_eV_and_atom_of_the_conductor": 0.327, "the_bulk's_density_of_states": 0.309, "work_function_eV": 4.35, "excess_energy_eV_per_atom": 0.162, "excess_energy_per_nominal_surface_J_m2": 1.02}, "PBEsol": {"lengths_scaled_by": 1.0025, "ballistic_conductance_along": {"[001]": {"in_quanta_of_2e2_over_h_per_nm_of_width": 14.1, "per_area_of_the_cross_section_per_fOhm_m2": 0.963, "the_bulk's_per_fOhm_m2": 1.14, "over_the_bulk's": 0.842, "quanta_with_the_chemical_potential_shifted_by_eV": {"-0.2": 15.2, "-0.1": 14.2, "+0.1": 15.1, "+0.2": 16.2}, "conductivity_over_the_bulk's_if_all_states_had_one_lifetime": 0.749}, "[1-1-1]": {"in_quanta_of_2e2_over_h_per_nm_of_width": 13.3, "per_area_of_the_cross_section_per_fOhm_m2": 0.908, "the_bulk's_per_fOhm_m2": 0.983, "over_the_bulk's": 0.923, "quanta_with_the_chemical_potential_shifted_by_eV": {"-0.2": 13.9, "-0.1": 13.0, "+0.1": 14.1, "+0.2": 14.2}, "conductivity_over_the_bulk's_if_all_states_had_one_lifetime": 0.819}}, "density_of_states_at_the_chemical_potential_per_eV_and_atom_of_the_conductor": 0.348, "the_bulk's_density_of_states": 0.327, "work_function_eV": 4.32, "excess_energy_eV_per_atom": 0.18, "excess_energy_per_nominal_surface_J_m2": 1.13}, "RPBE": {"lengths_scaled_by": 1.0202, "ballistic_conductance_along": {"[001]": {"in_quanta_of_2e2_over_h_per_nm_of_width": 13.6, "per_area_of_the_cross_section_per_fOhm_m2": 0.913, "the_bulk's_per_fOhm_m2": 1.13, "over_the_bulk's": 0.809, "quanta_with_the_chemical_potential_shifted_by_eV": {"-0.2": 15.4, "-0.1": 14.1, "+0.1": 14.9, "+0.2": 16.2}, "conductivity_over_the_bulk's_if_all_states_had_one_lifetime": 0.711}, "[1-1-1]": {"in_quanta_of_2e2_over_h_per_nm_of_width": 13.1, "per_area_of_the_cross_section_per_fOhm_m2": 0.881, "the_bulk's_per_fOhm_m2": 0.971, "over_the_bulk's": 0.907, "quanta_with_the_chemical_potential_shifted_by_eV": {"-0.2": 14.2, "-0.1": 13.1, "+0.1": 14.1, "+0.2": 14.4}, "conductivity_over_the_bulk's_if_all_states_had_one_lifetime": 0.802}}, "density_of_states_at_the_chemical_potential_per_eV_and_atom_of_the_conductor": 0.348, "the_bulk's_density_of_states": 0.335, "work_function_eV": 4.14, "excess_energy_eV_per_atom": 0.131, "excess_energy_per_nominal_surface_J_m2": 0.79}}, "agreement_on_the_conductance_per_area": {"[001]": {"range_across_methods_as_percent_of_their_mean": 5, "it_is": "below the bulk's in every method"}, "[1-1-1]": {"range_across_methods_as_percent_of_their_mean": 5, "it_is": "below the bulk's in every method"}}, "inside_the_film": {"about": "In r²SCAN. The shares of the conductance along [001] weigh each state by its projections on the atoms' spheres, which favour d orbitals.", "layers": 11, "spacings_of_the_top_layers_in_the_bulk_and_here_A": [[0.77, 0.483], [0.77, 0.681], [1.349, 1.42]], "percent_of_the_conductance_by_layer_from_the_top": [["Al", 3.6], ["Cu2", 20.1], ["Al", 4.1], ["Al2", 7.4], ["Al", 4.6], ["Cu2", 20.5], ["Al", 4.6], ["Al2", 7.4], ["Al", 4.1], ["Cu2", 20.1], ["Al", 3.6]]}, "structure_in_r²SCAN": {"repeat_A": [[4.7938, 0.0, 0.0], [2.3969, 4.2391, 0.0]], "currents'_directions": {"[001]": [1.0, 0.0, 0.0], "[1-1-1]": [0.492, -0.87, 0.0]}, "atoms_A": [["Al", 4.794, 2.12, 7.824], ["Cu", 5.992, 4.239, 8.307], ["Cu", 3.595, 4.239, 8.307], ["Al", 2.397, 2.12, 8.989], ["Al", 4.794, 3.485, 10.409], ["Al", 7.191, 4.993, 10.409], ["Al", 2.397, 2.12, 11.719], ["Cu", 3.595, 4.239, 12.5], ["Cu", 5.992, 4.239, 12.5], ["Al", 4.794, 2.12, 13.281], ["Al", 7.191, 3.485, 14.591], ["Al", 4.794, 4.993, 14.591], ["Al", 4.794, 2.12, 16.011], ["Cu", 5.992, 4.239, 16.693], ["Cu", 3.595, 4.239, 16.693], ["Al", 2.397, 2.12, 17.176]]}, "run_times": ["r²SCAN relaxation of a bulk crystal, in VASP, 3 runs (1 to 6 atoms): 18 to 274 s each on 16 vCPUs (AMD EPYC).", "r²SCAN bands of a bulk crystal, in VASP (6 atoms): 454 s on 32 vCPUs (AMD EPYC).", "PBEsol relaxation of a bulk crystal, in VASP, 4 runs (1 to 6 atoms): 5 to 126 s each on 16 vCPUs (AMD EPYC).", "PBEsol bands of a bulk crystal, in VASP (6 atoms): 163 s on 32 vCPUs (AMD EPYC).", "RPBE relaxation of a bulk crystal, in VASP, 4 runs (1 to 6 atoms): 6 to 134 s each on 16 vCPUs (AMD EPYC).", "RPBE bands of a bulk crystal, in VASP (6 atoms): 176 s on 32 vCPUs (Intel Xeon).", "PBEsol relaxation of a film, in VASP, 2 runs (16 atoms): 579 to 1,113 s each on 16 vCPUs (AMD EPYC).", "r²SCAN relaxation of a film, in VASP (16 atoms): 548 s on 16 vCPUs (Intel Xeon).", "r²SCAN single point of a film, in VASP, 2 runs (16 atoms): 986 to 1,846 s each on 16 vCPUs (AMD EPYC).", "r²SCAN bands of a film, in VASP (16 atoms): 15,228 s on 16 vCPUs (AMD EPYC).", "r²SCAN single point of a bulk crystal, in VASP, 2 runs (1 to 6 atoms): 20 to 382 s each on 16 vCPUs (AMD EPYC).", "PBEsol bands of a film, in VASP (16 atoms): 5,039 s on 16 vCPUs (AMD EPYC).", "PBEsol single point of a bulk crystal, in VASP, 2 runs (1 to 6 atoms): 9 to 424 s each on 16 vCPUs (AMD EPYC).", "RPBE bands of a film, in VASP (16 atoms): 4,445 s on 16 vCPUs (AMD EPYC).", "RPBE single point of a bulk crystal, in VASP, 2 runs (1 to 6 atoms): 11 to 441 s each on 16 vCPUs (AMD EPYC, Intel Xeon)."]}